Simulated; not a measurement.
{"material": "A free film of monoclinic (P2₁/c) ZrO2 with (111) faces, 5 layers of cations thick, at its crystal's own lattice, with 2 × (H2O taken up) on each face of the cell", "series": ["A free film of monoclinic (P2₁/c) ZrO2 with (111) faces, 5 layers of cations thick, at its crystal's own lattice, with both faces ended alike. What changes is the ending.", "A free film of a compound in the phase monoclinic (P2₁/c) with (111) faces, 5 layers of cations thick, at its crystal's own lattice, with 2 × (H2O taken up) on each face of the cell. What changes is the compound.", "A free film of ZrO2 with faces that come from the fluorite cube's {111}, 5 layers of cations thick, at its crystal's own lattice, with 2 × (H2O taken up) on each face of the cell. What changes is the phase and its face.", "A free film of monoclinic (P2₁/c) ZrO2 with (111) faces, 5 layers of cations thick, at its crystal's own lattice, with n × (H2O taken up) on each face of the cell. What changes is the number n."], "method": "Plane-wave PAW DFT in VASP 6.6.1, with static nuclei and a 600 eV cutoff, on a neutral periodic film of Zr20O44H8 with 14 Å of vacuum and a dipole correction. It was cut from the crystal's r²SCAN+rVV10 structure (indexed on a cell of 5.130, 5.234 and 5.291 Å at 90.0°, 99.1° and 90.0°), with a face of 7.328 × 7.442 Å at 115.0°. Energies are on a 1×2 k-mesh that is shifted off Γ. Levels are on a 2×2 one with Γ, which can miss a band's edge, and so are HSE06's energies, as differences from r²SCAN+rVV10's. One-shot HSE06 is HSE06's energy and levels on r²SCAN+rVV10's orbitals, without self-consistency. There is no vibrational energy, substrate or electrode. The learned potential PET-MAD, with an electrostatic term of ours, relaxed 586 arrangements of a face on 1 cut of the crystal, with the inside held, and then 48 whole films. With its steps, r²SCAN+rVV10 relaxed 3 structures, and this is the lowest that keeps the phase. The others ended +0.06 and +0.13 eV from it. No larger cell was searched, and no other phase unless the film fell into it. Every atom was free, with no symmetry. The other functionals' values are single points on that structure and on its crystal's. By our own marks, a film keeps its phase if at most a twentieth of its middle layers' bonds break, as few are new, and as vectors they lie within 0.42 Å of the crystal's on average. A bond that moves by over 1.2 Å counts as broken.", "known_errors": ["r²SCAN+rVV10's adsorption energies of water, with no vibrations, against 10 heats measured on oxides' powders: 39% off on average (our mark is 25%), and 10 are too large in size; the changes between them are 59% off (mark 50%), and 26 of 33 go the right way. This missed our marks.", "r²SCAN+rVV10's adsorption energies of water and ammonia, with no vibrations, against 6 from thermal desorption off single faces of TiO2 and MgO: 24% off on average (our mark is 25%), and 5 are too large in size; the changes between them are 40% off (mark 50%), and 6 of 6 go the right way. This met our marks.", "r²SCAN+rVV10's surface energies with water, against 7 measured on powders: 62% off on average (our mark is 25%), and 0 are too large in size; the changes between them are 92% off (mark 50%), and 13 of 17 go the right way. This missed our marks.", "The crystals' ionisation energies in HSE06, one-shot or self-consistent, against 9 from photoemission on oxides and GaN: 7% off on average (our mark is 10%), and 3 are too large in size; the changes between them are 71% off (mark 50%), and 24 of 27 go the right way. This missed our marks.", "A search with twice the effort, from another seed, found a lower form, by over 0.02 J/m², in 3 of 34 films with an ending or moved ions that keep their phase. The largest gain was 0.09 J/m², or 8% of their mean surface energy.", "The records give the forms so found, but a film with no such start may have missed as much.", "With hydrogen on the faces, the levels depend on which of several nearly tied arrangements is lowest. In 33 of our first 94 watered films with several forms, those within 0.1 eV of each other differed by over 0.5 eV in the vacuum's step, and by up to 1.9 eV, or 30% of an ionisation energy.", "In PBEsol, Quantum ESPRESSO's energies for each area differ from VASP's by 1.1% on average, in 82 of our bare films.", "On average over the 319 of our bare ZrO2 films that had both, one-shot HSE06 differs from self-consistent HSE06 by 0.2% in the energy for each area, +0.05 eV (+0.6%) in the ionisation energy and +0.12 eV (+2.4%) in the gap."], "thickness_at_the_crystal's_density_nm": 1.42, "r²SCAN+rVV10_phase": "Of the 56 bonds that its middle has as cut, it has broken 0, and it has made 0 new. As vectors they lie 0.04 Å from the crystal's. The coordination there is 6.7. So it keeps its phase.", "energies": {"about": "The film's energy over that of its crystal and the gases, for the area of its two faces, so it's their mean. The cell takes up 4 H2O, as free molecules at 0 K.", "surface_energy_J_per_m2": {"r²SCAN+rVV10": 0.471, "r²SCAN": 0.343, "PBEsol": 0.282, "LDA": 0.239, "one-shot HSE06": 0.355, "spread_as_percent_of_the_main_value": 49}, "the_compound's_usual_phase": "monoclinic (P2₁/c)", "the_film's_energy_over_that_phase's_crystal_and_the_gases_meV_per_cation": {"r²SCAN+rVV10": 145.3, "r²SCAN": 105.9, "PBEsol": 87.1, "LDA": 73.6, "one-shot HSE06": 109.4}, "coverage": "4.05 × (H2O taken up) per nm²", "energy_of_the_change_from_the_bare_film_eV": {"for": "each (H2O taken up)", "r²SCAN+rVV10": -1.686, "r²SCAN": -1.537, "PBEsol": -1.543, "LDA": -1.975, "one-shot HSE06": -1.369, "methods_agree_on_the_sign": "yes"}}, "r²SCAN+rVV10_stress": {"about": "The film's stress beyond its crystal's, as the mean of its two faces. It's positive where a face would shrink, and x is along the cell's first axis.", "surface_stress_N_per_m": {"xx": 3.91, "yy": 0.46, "xy": -0.79}}, "levels_eV": {"the_top's_vacuum_over_the_bottom's": {"r²SCAN+rVV10": 0.0, "r²SCAN": 0.0, "PBEsol": 0.0, "LDA": 0.0}, "about_the_edges": "Against the vacuum beside each face. The film's own edges are its last filled and first empty levels, wherever in the film they lie. The crystal's edges are those of the bulk, placed by the mean potential at the middle layers' cations, so they leave out surface states and confinement.", "the_film's_own_edges": {"r²SCAN+rVV10": {"top": {"ionisation_energy": 6.84, "electron_affinity": 2.55}, "bottom": {"ionisation_energy": 6.84, "electron_affinity": 2.55}, "gap": 4.29}, "one-shot HSE06": {"top": {"ionisation_energy": 7.57, "electron_affinity": 2.11}, "bottom": {"ionisation_energy": 7.57, "electron_affinity": 2.11}, "gap": 5.46}}, "the_crystal's_edges": {"r²SCAN+rVV10": {"top": {"ionisation_energy": 6.86, "electron_affinity": 2.71}, "bottom": {"ionisation_energy": 6.86, "electron_affinity": 2.72}, "gap": 4.15}, "one-shot HSE06": {"top": {"ionisation_energy": 7.59, "electron_affinity": 2.28}, "bottom": {"ionisation_energy": 7.59, "electron_affinity": 2.28}, "gap": 5.31}}, "change_in_the_crystal's_ionisation_energy_from_the_bare_film_as_the_faces'_mean": {"r²SCAN+rVV10": -0.34, "one-shot HSE06": -0.34, "methods_agree_on_the_sign": "yes"}}, "r²SCAN+rVV10_structure": {"about": "Coordinations are Hoppe's effective ones, with their weighted bond lengths. An anion's charge is Bader's, with its hydrogens'. A face's anions are those down to 1.2 Å under its outer layer of cations.", "space_group_within_0.05_A": "P-1", "its_cut_leaves_two_like_faces": true, "the_crystal": {"coordination": 6.7, "bond_A": 2.143, "bader_charge_e": 2.67, "anions": ["4 O on 3 cations at 2.10 Å, -1.31 e", "4 O on 4 cations at 2.21 Å, -1.36 e"]}, "layers_of_cations_from_the_top": {"coordination": [6.3, 6.6, 6.7, 6.6, 6.3], "bond_A": [2.139, 2.138, 2.141, 2.138, 2.139], "bader_charge_e": [2.67, 2.67, 2.67, 2.67, 2.67]}, "spacings_between_them_A": [2.847, 2.845, 2.845, 2.848], "their_changes_from_the_crystal's_percent": [0.3, 0.2, 0.2, 0.3], "each_face's_anions_and_any_foreign_ones_inside": {"top": ["1 O on 2 cations at 2.08 Å, -1.32 e", "4 O on 3 cations at 2.14 Å, -1.32 e", "2 O on 4 cations at 2.21 Å, -1.36 e", "1 OH on 1 cation at 2.10 Å, -0.68 e", "1 OH on 2 cations at 2.14 Å, -0.68 e", "1 OH2 on 1 cation at 2.23 Å, -0.00 e"], "bottom": ["1 O on 2 cations at 2.08 Å, -1.32 e", "4 O on 3 cations at 2.14 Å, -1.32 e", "2 O on 4 cations at 2.21 Å, -1.36 e", "1 OH on 1 cation at 2.10 Å, -0.68 e", "1 OH on 2 cations at 2.14 Å, -0.68 e", "1 OH2 on 1 cation at 2.23 Å, -0.00 e"]}, "cell_A": [[7.328, 0.0, 0.0], [-3.15, 6.743, 0.0], [0.0, 0.0, 30.4]], "fractional_positions": {"H": "0.7715 0.4416 0.7703; 0.5385 0.5978 0.7523; 0.4710 0.3026 0.7400; 0.4754 0.7723 0.7360; 0.0841 0.3794 0.2639; 0.0877 0.8485 0.2600; 0.0210 0.5539 0.2476; 0.7876 0.7101 0.2297", "O": "0.7037 0.4761 0.7469; 0.4234 0.6268 0.7440; 0.3345 0.2373 0.7267; 0.9846 0.3396 0.7147; 0.5322 0.9787 0.7127; 0.9560 0.8564 0.7049; 0.1786 0.6758 0.6727; 0.5744 0.5251 0.6659; 0.1321 0.1680 0.6550; 0.7633 0.2694 0.6482; 0.7050 0.9102 0.6315; 0.3473 0.0037 0.6238; 0.8993 0.6557 0.6180; 0.2966 0.5013 0.6118; 0.5336 0.3319 0.5763; 0.9385 0.1791 0.5699; 0.4848 0.8238 0.5631; 0.1404 0.9289 0.5537; 0.0532 0.5610 0.5393; 0.7125 0.6670 0.5315; 0.2608 0.3208 0.5228; 0.6612 0.1597 0.5171; 0.8982 0.9911 0.4828; 0.2986 0.8301 0.4771; 0.8469 0.4839 0.4685; 0.5061 0.5898 0.4608; 0.4191 0.2220 0.4462; 0.0745 0.3271 0.4369; 0.6208 0.9716 0.4301; 0.0258 0.8190 0.4237; 0.2626 0.6497 0.3882; 0.6600 0.4955 0.3820; 0.2119 0.1474 0.3762; 0.8540 0.2406 0.3685; 0.7963 0.8818 0.3517; 0.4271 0.9831 0.3449; 0.9846 0.6255 0.3341; 0.3806 0.4755 0.3273; 0.6030 0.2948 0.2951; 0.0270 0.1730 0.2873; 0.5746 0.8118 0.2853; 0.2242 0.9139 0.2733; 0.1361 0.5249 0.2559; 0.8552 0.6752 0.2531", "Zr": "0.8151 0.0589 0.6892; 0.2617 0.9839 0.6890; 0.8527 0.5330 0.6859; 0.2756 0.4484 0.6847; 0.6222 0.6442 0.6004; 0.1797 0.7114 0.5958; 0.6531 0.1189 0.5908; 0.2126 0.1876 0.5874; 0.9832 0.3050 0.5042; 0.5475 0.3761 0.5030; 0.0119 0.7747 0.4970; 0.5762 0.8460 0.4958; 0.3468 0.9632 0.4126; 0.9062 0.0318 0.4092; 0.3797 0.4396 0.4043; 0.9371 0.5067 0.3996; 0.2835 0.7030 0.3152; 0.7063 0.6180 0.3140; 0.2971 0.1674 0.3109; 0.7441 0.0926 0.3108"}}, "run_times": ["a crystal's r²SCAN+rVV10 relaxation in VASP, with steps from PET-MAD (12 atoms): 274 s on 16 vCPUs (AMD EPYC).", "a search of the faces with the learned potential PET-MAD, 5 runs (60 to 72 atoms): 219 to 659 s each on 16 vCPUs (AMD EPYC, Intel Xeon).", "a film's r²SCAN+rVV10 relaxation in VASP, with steps from PET-MAD, 4 runs (60 to 72 atoms): 709 to 1,663 s each on 16 vCPUs (AMD EPYC).", "relaxations with the learned potential PET-MAD, 2 runs (60 to 72 atoms): 36 to 53 s each on 8 vCPUs (AMD EPYC).", "a film's single points in VASP, in r²SCAN+rVV10, r²SCAN, PBEsol and the LDA, with Bader's charges by critic2, 2 runs (60 to 72 atoms): 962 to 1,480 s each on 16 vCPUs (AMD EPYC, Intel Xeon).", "a film's one-shot HSE06 single point in VASP, after one in r²SCAN+rVV10 (72 atoms): 1,189 s on 32 vCPUs (Intel Xeon).", "a crystal's single points in VASP, in r²SCAN+rVV10, r²SCAN, PBEsol and the LDA, with Bader's charges by critic2 (12 atoms): 274 s on 8 vCPUs (AMD EPYC).", "a crystal's one-shot HSE06 single point in VASP, after one in r²SCAN+rVV10, 2 runs (12 atoms): 165 to 197 s each on 8 vCPUs (AMD EPYC, Intel Xeon).", "a crystal's single points in VASP, in r²SCAN+rVV10, r²SCAN, PBEsol and the LDA, with Bader's charges by critic2 (12 atoms): 179 s on 16 vCPUs (AMD EPYC).", "a film's one-shot HSE06 single point in VASP, after one in r²SCAN+rVV10 (60 atoms): 1,140 s on 16 vCPUs (AMD EPYC).", "a molecule's r²SCAN+rVV10 relaxation in VASP, and its single points in the other functionals (3 atoms): 457 s on 16 vCPUs (AMD EPYC)."]}